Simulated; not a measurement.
{"formula": "NaScP2S6", "space_group": "Fdd2", "property": "elastic stiffness", "method": {"name": "r²SCAN, from the stresses under strains of about 1% with the atoms relaxed, at 0 K", "program": "dft", "known_error": "In our tests of r²SCAN on semiconductors and insulators without moments, the bulk modulus was typically 6% from the measured one (167 crystals), and the shear modulus 4%, mostly too high (57)."}, "notes": ["The constants are the independent ones, in Voigt's notation, with x along a and y in the plane of a and b.", "The first three moduli are a polycrystal's, as Hill's means of Reuss's and Voigt's bounds, and they give the sound speeds and the Debye temperature. The hydrostatic bulk modulus is a single crystal's, in the limit of zero pressure. The minimum conductivity is Cahill's estimate of what vibrations alone would carry in the same solid fully disordered, at high temperature, and isn't the crystal's.", "An elastically stable crystal can still have unstable vibrations.", "The remaining notes are on the crystal's structure and ground state.", "The gap in r²SCAN is typically 20 to 30% too narrow, by our tests."], "caution": "Some of these results are doubtful; see the notes after them.", "values": {"bulk_modulus_GPa": 17.2, "shear_modulus_GPa": 9.3, "young_modulus_GPa": 23.7, "poisson_ratio": 0.27, "elastically_stable": true, "elastic_constants_GPa": {"C11": 15.4, "C12": 11.1, "C13": 11.2, "C22": 27.1, "C23": 14.9, "C33": 62.8, "C44": 14.5, "C55": 5.0, "C66": 12.4}, "density_g_per_cm3": 2.11, "hydrostatic_bulk_modulus_GPa": 14.3, "bulk_modulus_bounds_GPa": [14.3, 20.0], "shear_modulus_bounds_GPa": [7.7, 10.9], "universal_anisotropy_index": 2.4, "bulk_over_shear_modulus": 1.84, "young_moduli_along_x_y_z_GPa": [10.4, 18.2, 52.2], "linear_compressibilities_along_x_y_z_per_TPa": [52.8, 13.4, 3.31], "longitudinal_sound_speed_km_per_s": 3.75, "transverse_sound_speed_km_per_s": 2.1, "mean_sound_speed_km_per_s": 2.34, "debye_temperature_K": 237, "minimum_lattice_thermal_conductivity_W_per_m_K": 0.51}, "structure": {"cell": {"a": 8.277, "b": 11.262, "c": 21.775}, "sites": [["Na", "8a", 0, 0, 0], ["Sc", "8a", 0, 0, 0.3351], ["P", "16b", 0.1093, 0.4421, 0.6731], ["S", "16b", -0.0024, 0.2712, 0.8489], ["S", "16b", 0.0259, 0.2356, 0.5026], ["S", "16b", 0.0258, 0.2733, 0.667]], "relaxed_in": "r²SCAN", "starting_structure": "a calculated one from the Open Quantum Materials Database"}, "ground_state": {"method": "r²SCAN", "program": "dft", "energy_above_hull_meV_per_atom": 0, "magnetic_order": "none"}, "notes_on_the_results": {"notes": ["The crystal is so anisotropic that its polycrystal's moduli are only a rough guide."]}, "run_times": {"this_property": ["r²SCAN relaxation in a fixed cell for the elastic constants, 7 runs (20 atoms, 48 k-points): from 15 s (3 steps) to 44 s (6 steps) on 16 vCPUs (AMD EPYC), summing to 3.9 min."]}}